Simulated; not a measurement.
{"molecule": "Y(MeCp)", "what": "How (methylcyclopentadienyl)yttrium ionises, takes up an electron and breaks into ions, in the gas", "formula": "C6H7Y", "ligands": {"MeCp": "methylcyclopentadienyl"}, "about": "Each species is calculated as one molecule in vacuum, in its lowest form found. Molecules are chosen to fill series, and some have never been made.", "series": ["The ions of M(MeCp), in the gas", "The ions of YX, in the gas", "The ions of Y(MeCp)ₙ, in the gas", "Ions by the loss of MeCp from M(MeCp), in the gas", "Ions by the loss of X from YX, in the gas", "Ions by the loss of MeCp from Y(MeCp)ₙ, in the gas"], "method": {"program": "PySCF 2.15.1, with density fitting. Our own code converges most of its orbitals, by direct minimisation, moves the atoms, and does some of its sums in a faster order.", "structures": "Relaxed in ωB97X-D3(BJ) and def2-TZVP (def2-SVP on C and H past 12 atoms), with core potentials beyond Kr, and with diffuse s and p functions for an anion. Differences of its forces gave the harmonic vibrations. Hirshfeld's charges and spins rest on spherical, spin-restricted Hartree–Fock atoms in their ground configurations, with fractional fillings.", "search": "A neutral's shapes, conformers and spins were searched with the learned potential OrbMol-v2, and then with DFT. Each ion was relaxed in its likely spins, first in def2-SVP, from the neutral's structure, from forms that the potential proposed and, with up to 8 atoms, from stretched and bent ones. It's the lowest form that any start reached, even if its bonds changed. Other isomers weren't searched for, and may lie lower.", "energies": "Differences of single points on those structures, with all electrons and scalar relativity (X2C), in x2c-TZVPPall with diffuse s, p and d functions (on H, x2c-TZVPall with a diffuse s). Each electronic state is the lowest found in ωB97X-D3(BJ), and the other methods start from it. Open shells are unrestricted, and so is a singlet where that was found to lower it. The main method is ωB97M-V, whose VV10 term is added after convergence, and B2GP-PLYP is a double hybrid. Each species has the spin that is lowest in ωB97M-V, unless all three other functionals put another lower. PBE0, and r²SCAN more so, tend to spread a hole or an extra electron too widely, which makes such ions too stable. An anion counts only if it holds its electron, in ωB97M-V and at its own structure, since the energy of one that doesn't depends on the basis.", "CCSD(T)": "On BHandHLYP's determinant of the same state, in x2c-QZVPPall with diffuse s to f functions (on H, x2c-TZVPPall with diffuse s and p). The empty orbitals are cut to the natural ones with fillings over about 10⁻⁴, and MP2 adds the rest. The valence is correlated, with the outer core of groups 1 to 12 and the filled d shell of groups 13 and 14. It isn't extrapolated to a complete basis.", "shared_terms": "Every method's value includes the same spin–orbit shift, from two-component X2C with Boettger's screening, in a split-valence basis, with 30% exact and 70% non-collinear Slater exchange, whose spin part is scaled where a transition metal's spin would otherwise change. In tests that scaling itself lowered a state by up to 0.14 eV (2% of an ionisation energy), and which states had it isn't recorded. The shift can also miss much of a degenerate level's lowering, which matters most in small radicals of heavy metals. Adiabatic values and thresholds are for 0 K, with the same unscaled zero-point energies. Vertical ones have none. An affinity is positive where the anion lies below the neutral.", "neutrals_whose_search_was_refined_in_PBE0-D3(BJ)_in_dft": ["MeCp"]}, "checks_against_measurements": ["On 24 measured vertical ionisation energies of transition metals' compounds (d⁰ and d¹⁰ halides and oxides, metallocenes and two carbonyls), ωB97M-V is off by a mean of 0.22 eV (2.3%), which passes the limit of 5% that was set beforehand, as do its trends. It had no case like this one, so this counts as unchecked.", "On 23 measured adiabatic ionisation energies of transition metals' compounds (small oxides, carbonyls, Cp compounds and three monofluorides), ωB97M-V is off by a mean of 0.22 eV (2.9%), which passes the limit of 5% that was set beforehand, as do its trends. It had no case like this one, so this counts as unchecked.", "On 36 measured adiabatic electron affinities of transition metals' compounds (mostly oxides and carbonyls, with only two halides), ωB97M-V is off by a mean of 0.20 eV (9.8%), which passes the limit of 12% that was set beforehand, as do its trends. It had no case like this one, so this counts as unchecked.", "On 14 measured vertical detachment energies (two thirds of them of metal halides' closed-shell anions), ωB97M-V is off by a mean of 0.13 eV (2.7%), but that is too few to judge. It gave no value for 1 more. Its mean signed error is -2.0%, and its largest is 0.22 eV. Its differences between related molecules are 17% off, and 5 of the 5 that are clearly not zero have the right sign. The other methods' mean errors are PBE0-D3(BJ) 11.1% on 14, r²SCAN-D4 15.0% on 14, B2GP-PLYP-D3(BJ) 5.4% on 14, CCSD(T) 1.2% on 14.", "On 16 measured thresholds of dissociative ionisation (of halomethanes, three hydrides and three carbonyls), ωB97M-V is off by a mean of 0.25 eV (2.1%), which passes the limit of 3% that was set beforehand, as do its trends. It had no case like this one, so this counts as unchecked.", "Vertical affinities and the other thresholds have no check of their own."], "check_of_the_search": "120 of these molecules, of up to 25 atoms, were drawn at random and calculated again from other starts, with twice the search. Of 63 main-group ones, 59 kept their ionisation energies and adiabatic affinity within 0.05 eV (about 0.5% of an ionisation energy), and in 1 a value changed by over 0.2 eV or only one search found the ion. Of 57 with a transition metal, 54 kept their ionisation energies and adiabatic affinity within 0.05 eV (about 0.5% of an ionisation energy), and in none a value changed by over 0.2 eV or only one search found the ion.", "check_in_a_second_code": "Psi4 1.11 repeated ωB97M-V's single points for 56 small molecules drawn at random, from its own first guess and with no search for the electronic state. Of 99 adiabatic ionisation energies and affinities, 88 agree within 0.02 eV (about 0.2% of an ionisation energy, or 1% of an affinity), and 9 differ by over 0.1 eV. In 8 of those Psi4's total energies are the higher, as they would be if it stopped in a higher state. The median difference is 0.3 meV. ", "doubts": ["One determinant may give only part of the spin–orbit lowering of the free Y, so thresholds that produce it may be too high.", "Some of these results are doubtful; see the notes after them."], "ionisation": {"vertical_ionisation_energy": {"eV": {"ωB97M-V": 5.53, "PBE0-D3(BJ)": 5.29, "r²SCAN-D4": 5.07, "B2GP-PLYP-D3(BJ)": 5.45, "CCSD(T)": 5.66}, "agreement": "They agree on its sign, and span 0.59 eV (11% of ωB97M-V's).", "of_which_eV": {"spin–orbit": 0.0}}, "adiabatic_ionisation_energy": {"eV": {"ωB97M-V": 5.48, "PBE0-D3(BJ)": 5.22, "r²SCAN-D4": 5.01, "B2GP-PLYP-D3(BJ)": 5.41, "CCSD(T)": 5.62}, "agreement": "They agree on its sign, and span 0.61 eV (11% of ωB97M-V's).", "of_which_eV": {"zero-point": 0.01, "spin–orbit": 0.0}}, "the_ion's_relaxation_from_the_neutral's_structure_in_ωB97M-V_eV": -0.05, "the_orbital_that_is_emptied_in_ωB97M-V": {"percent_on": {"Y 5s": 84, "Y 4d": 8, "beyond the free atoms' filled and partly filled shells": 7}, "rms_radius_Å": 2.2, "without_that_electron_it_is_a": "doublet"}}, "attachment": {"vertical_electron_affinity": {"eV": {"ωB97M-V": 0.22, "PBE0-D3(BJ)": 0.52, "r²SCAN-D4": 0.81, "B2GP-PLYP-D3(BJ)": 0.22, "CCSD(T)": 0.3}, "agreement": "They agree on its sign, and span 0.59 eV (268% of ωB97M-V's).", "of_which_eV": {"spin–orbit": 0.02}}, "adiabatic_electron_affinity": {"eV": {"ωB97M-V": 0.3, "PBE0-D3(BJ)": 0.59, "r²SCAN-D4": 0.89, "B2GP-PLYP-D3(BJ)": 0.28, "CCSD(T)": 0.38}, "agreement": "They agree on its sign, and span 0.61 eV (203% of ωB97M-V's).", "of_which_eV": {"zero-point": 0.06, "spin–orbit": 0.01}}, "anion's_vertical_detachment_energy": {"eV": {"ωB97M-V": 0.28, "PBE0-D3(BJ)": 0.57, "r²SCAN-D4": 0.86, "B2GP-PLYP-D3(BJ)": 0.26, "CCSD(T)": 0.35}, "agreement": "They agree on its sign, and span 0.60 eV (214% of ωB97M-V's).", "of_which_eV": {"spin–orbit": 0.01}}, "the_ion's_relaxation_from_the_neutral's_structure_in_ωB97M-V_eV": -0.02, "the_extra_electron's_orbital_in_the_relaxed_anion_in_ωB97M-V": {"percent_on": {"Y 4d": 67, "C 2p": 16, "beyond the free atoms' filled and partly filled shells": 17}, "rms_radius_Å": 1.9, "without_that_electron_it_is_a": "singlet"}}, "breaking": {"a_threshold_is": "The least energy that an electron has to bring, for two parts at rest in their lowest forms. An ion can appear later than that, since no barrier or rate of breaking is calculated, and attachment happens only at the molecule's resonances, which aren't calculated either. A negative threshold means that the step gives out energy. To break a bond into neutrals or an ion pair, an electron usually has to excite the molecule first, which can take several eV more than the energy given. Only the breaks that are listed were calculated, and another, such as one within a ligand or the loss of H2 or HX, may need less.", "breaks": [{"parts": [{"species": "Y", "name": "yttrium atom", "spins": {"Y": "doublet", "Y⁺": "singlet"}, "in_ωB97M-V_eV": {"adiabatic ionisation energy": 6.17}, "notes": ["The lowest form found of Y⁻ doesn't hold its electron in ωB97M-V."]}, {"species": "MeCp", "name": "methylcyclopentadienyl radical", "spins": {"MeCp": "doublet", "MeCp⁺": "triplet", "MeCp⁻": "singlet"}, "in_ωB97M-V_eV": {"adiabatic ionisation energy": 8.0, "adiabatic electron affinity": 1.6}}], "thresholds": [{"bond dissociation energy at 0 K": "Y(MeCp) → Y + MeCp", "eV": {"ωB97M-V": 3.98, "PBE0-D3(BJ)": 3.89, "r²SCAN-D4": 3.61, "B2GP-PLYP-D3(BJ)": 4.15, "CCSD(T)": 4.21}, "agreement": "They agree on its sign, and span 0.60 eV (15% of ωB97M-V's).", "of_which_eV": {"zero-point": -0.12, "spin–orbit": -0.04}}, {"dissociative ionisation": "e⁻ + Y(MeCp) → Y⁺ + MeCp + 2 e⁻", "eV": {"ωB97M-V": 10.14, "PBE0-D3(BJ)": 10.14, "r²SCAN-D4": 9.77, "B2GP-PLYP-D3(BJ)": 10.28, "CCSD(T)": 10.32}, "agreement": "They agree on its sign, and span 0.55 eV (5% of ωB97M-V's).", "of_which_eV": {"zero-point": -0.12, "spin–orbit": -0.01}, "dissociation_energy_of_Y(MeCp)⁺_into_these_in_ωB97M-V_eV": 4.66}, {"dissociative ionisation": "e⁻ + Y(MeCp) → Y + MeCp⁺ + 2 e⁻", "eV": {"ωB97M-V": 11.98, "PBE0-D3(BJ)": 11.79, "r²SCAN-D4": 11.45, "B2GP-PLYP-D3(BJ)": 12.03, "CCSD(T)": 12.29}, "agreement": "They agree on its sign, and span 0.84 eV (7% of ωB97M-V's).", "of_which_eV": {"zero-point": -0.09, "spin–orbit": -0.04}, "dissociation_energy_of_Y(MeCp)⁺_into_these_in_ωB97M-V_eV": 6.5}, {"dissociative attachment": "e⁻ + Y(MeCp) → Y + MeCp⁻", "eV": {"ωB97M-V": 2.37, "PBE0-D3(BJ)": 2.34, "r²SCAN-D4": 2.1, "B2GP-PLYP-D3(BJ)": 2.5, "CCSD(T)": 2.55}, "agreement": "They agree on its sign, and span 0.45 eV (19% of ωB97M-V's).", "of_which_eV": {"zero-point": -0.14, "spin–orbit": -0.04}, "dissociation_energy_of_Y(MeCp)⁻_into_these_in_ωB97M-V_eV": 2.67}, {"ion pair": "e⁻ + Y(MeCp) → Y⁺ + MeCp⁻ + e⁻", "eV": {"ωB97M-V": 8.54, "PBE0-D3(BJ)": 8.59, "r²SCAN-D4": 8.26, "B2GP-PLYP-D3(BJ)": 8.62, "CCSD(T)": 8.66}, "agreement": "They agree on its sign, and span 0.40 eV (5% of ωB97M-V's).", "of_which_eV": {"zero-point": -0.14, "spin–orbit": -0.01}}]}], "notes": ["In ωB97M-V the lowest dissociative ionisation here is e⁻ + Y(MeCp) → Y⁺ + MeCp + 2 e⁻, at 10.14 eV. It's the lowest in the other methods too."]}, "structures": [{"species": "Y(MeCp)", "spin": "singlet", "spins_relaxed": ["singlet", "triplet"], "electronic_energies_of_other_low_spins_over_this_one_eV": {"triplet": {"ωB97M-V": 0.52, "PBE0-D3(BJ)": 0.12, "r²SCAN-D4": -0.2, "B2GP-PLYP-D3(BJ)": 0.5}}, "starts_relaxed": {"by the learned potential": 50, "by DFT": 2}, "in_ωB97X-D3(BJ)": {"parts": [{"part": "Y", "count": 1, "Hirshfeld_charge_e": 0.13}, {"part": "MeCp", "count": 1, "distances_Å": {"Y–C": [2.597, 2.597, 2.602, 2.602, 2.612]}, "Hirshfeld_charge_e": -0.13}], "zero_point_energy_eV": 3.055, "atoms_Å": "Y 0.000 0.000 0.000; C 1.935 1.010 1.407; C 2.313 1.212 0.055; C 3.496 0.596 -0.641; C 1.393 2.133 -0.506; C 0.465 2.511 0.499; C 0.800 1.816 1.682; H 2.445 0.356 2.116; H 3.311 0.479 -1.720; H 3.736 -0.395 -0.226; H 4.388 1.233 -0.522; H 1.409 2.498 -1.534; H -0.365 3.208 0.376; H 0.275 1.881 2.636"}}, {"species": "Y(MeCp)⁺", "spin": "doublet", "⟨S²⟩_in_ωB97M-V": 0.75, "starts_relaxed": {"by the learned potential": 14, "by DFT": 2}, "in_ωB97X-D3(BJ)": {"parts": [{"part": "Y", "count": 1, "Hirshfeld_charge_e": 0.87, "Hirshfeld_spin": 0.9}, {"part": "MeCp", "count": 1, "distances_Å": {"Y–C": [2.509, 2.509, 2.515, 2.515, 2.528]}, "Hirshfeld_charge_e": 0.13, "Hirshfeld_spin": 0.1}], "zero_point_energy_eV": 3.061, "atoms_Å": "Y 0.000 0.000 0.000; C 1.880 0.938 1.372; C 2.257 1.139 0.015; C 3.443 0.532 -0.682; C 1.327 2.058 -0.546; C 0.402 2.439 0.465; C 0.744 1.746 1.651; H 2.402 0.298 2.087; H 3.274 0.426 -1.764; H 3.706 -0.451 -0.264; H 4.321 1.186 -0.552; H 1.347 2.434 -1.571; H -0.419 3.150 0.348; H 0.235 1.827 2.613"}}, {"species": "Y(MeCp)⁻", "spin": "doublet", "⟨S²⟩_in_ωB97M-V": 0.76, "spins_relaxed": ["doublet", "quartet"], "starts_relaxed": {"by the learned potential": 28, "by DFT": 4}, "in_ωB97X-D3(BJ)": {"parts": [{"part": "Y", "count": 1, "Hirshfeld_charge_e": -0.44, "Hirshfeld_spin": 0.74}, {"part": "MeCp", "count": 1, "distances_Å": {"Y–C": [2.55, 2.553, 2.618, 2.624, 2.677]}, "Hirshfeld_charge_e": -0.56, "Hirshfeld_spin": 0.27}], "zero_point_energy_eV": 2.99, "atoms_Å": "Y 0.000 0.000 0.000; C 2.013 0.990 1.350; C 2.389 1.207 0.003; C 3.570 0.590 -0.698; C 1.458 2.106 -0.568; C 0.501 2.466 0.430; C 0.848 1.769 1.629; H 2.536 0.337 2.052; H 3.381 0.488 -1.778; H 3.785 -0.415 -0.301; H 4.477 1.206 -0.569; H 1.475 2.459 -1.601; H -0.313 3.181 0.310; H 0.348 1.854 2.595"}}], "notes_on_the_results": {"doubts": ["The methods disagree on the spin of Y(MeCp): the triplet is lower in r²SCAN-D4, by up to 0.20 eV. The relaxed Y(MeCp) is taken as the singlet in every method.", "In the reference determinant of B2GP-PLYP-D3(BJ), Y(MeCp)⁻ is a mixture of spins (⟨S²⟩ is 0.90, against 0.75 for a pure doublet), which makes B2GP-PLYP-D3(BJ) less sure.", "The methods disagree on the spin of Y⁺: the triplet is lower in PBE0-D3(BJ) and r²SCAN-D4, by up to 0.10 eV. The relaxed Y⁺ is taken as the singlet in every method.", "In ωB97M-V, Y⁺ is a mixture of spins (⟨S²⟩ is 0.51, against 0.00 for a pure singlet), and no energy is corrected for that.", "The methods disagree on the spin of MeCp⁺: the singlet is lower in ωB97M-V, by up to 0.04 eV. The relaxed MeCp⁺ is taken as the triplet in every method."]}, "run_times": ["search over shapes, conformers and spins, with the learned potential OrbMol-v2 (14 atoms): 46 s on 4 vCPUs (AMD EPYC).", "ωB97X-D3(BJ) relaxations of a neutral species, with its vibrations, and its single points in four functionals and with spin–orbit coupling, and its ions at that structure, its Hartree–Fock orbitals and its dipole in small fields, in PySCF (14 atoms): 808 s on 8 vCPUs (AMD EPYC).", "CCSD(T) in a quadruple-zeta basis, in PySCF, 6 runs (14 atoms): 442 to 5,310 s each on 16 vCPUs (AMD EPYC, Intel Xeon).", "search over the ions' shapes, conformers and spins, with the learned potential OrbMol-v2, 2 runs (13 to 14 atoms): 30 to 146 s each on 4 vCPUs (AMD EPYC).", "ωB97X-D3(BJ) relaxations of a cation, with its vibrations, and its single points in four functionals and with spin–orbit coupling, in PySCF (14 atoms): 511 s on 8 vCPUs (AMD EPYC).", "ωB97X-D3(BJ) relaxations of an anion, with its vibrations, and its single points in four functionals and with spin–orbit coupling, in PySCF (14 atoms): 849 s on 8 vCPUs (AMD EPYC).", "ωB97X-D3(BJ) relaxations of a neutral species, with its vibrations, and its single points in four functionals and with spin–orbit coupling, and its ions at that structure, its Hartree–Fock orbitals and its dipole in small fields, in PySCF, 2 runs (1 to 13 atoms): 118 to 669 s each on 4 vCPUs (AMD EPYC).", "CCSD(T) in a quadruple-zeta basis, in PySCF, 2 runs (1 atoms): 17 to 20 s each on 4 vCPUs (AMD EPYC).", "ωB97X-D3(BJ) relaxations of a cation, with its vibrations, and its single points in four functionals and with spin–orbit coupling, in PySCF, 2 runs (1 to 13 atoms): 52 to 481 s each on 4 vCPUs (AMD EPYC).", "ωB97X-D3(BJ) relaxations of an anion, in PySCF (1 atoms): 60 s on 4 vCPUs (AMD EPYC).", "CCSD(T) in a quadruple-zeta basis, in PySCF, 6 runs (13 atoms): 183 to 767 s each on 8 vCPUs (AMD EPYC).", "ωB97X-D3(BJ) relaxations of an anion, with its vibrations, and its single points in four functionals and with spin–orbit coupling, in PySCF (13 atoms): 534 s on 4 vCPUs (AMD EPYC)."]}